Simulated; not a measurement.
{"formula": "Y10OsAl3", "space_group": "P6_3/mmc", "property": "relaxed structure and formation energy", "method": {"name": "r²SCAN", "program": "dft", "known_error": "On alloys and other crystals with few anions or none in our tests, it missed measured formation enthalpies by 0.05 eV per atom and volumes by 1.5% on average. Its competing phases and elements may have used any of our builds. Put on one zero, their energies agreed within 0.13 meV per atom in nine of ten, but about one magnetic run in fifty ended in another state."}, "notes": ["A learned potential took the relaxation's first steps, and DFT finished it. No distortion of lower symmetry was looked for, except any that an order of spins or orbitals brings, so the crystal may be unstable against one.", "The values with spin–orbit coupling rest on a further run, with no atom moved. All the others leave it out.", "The hull is built from a list of measured and predicted phases of these elements, in the same method. Most of those were relaxed by a learned potential and then loosely by DFT, which in a few left the potential's cell as it was.", "In our tests the cohesive energies of 22 transition metals missed by 0.4 eV per atom on average, and a compound carries its elements' errors in proportion.", "The states at the Fermi level are averaged over about 0.1 eV.", "A label such as Y1 counts that element's sites, in the structure's order.", "The formation energy is relative to hcp Y (ferromagnetic in r²SCAN, unlike the real metal; the moments lower that metal by about 40 meV per Y atom), hcp Os and fcc Al.", "Our list of phases has no other structure of this formula, so none was compared."], "values": {"formation_energy_eV_per_atom": -0.294, "energy_above_hull_meV_per_atom": 0, "cohesive_energy_eV_per_atom": 4.59, "band_gap_eV": 0.0, "states_at_fermi_level_per_eV_per_atom": 0.76, "unenhanced_sommerfeld_coefficient_mJ_per_K2_per_mol_of_atoms": 1.8, "density_g_per_cm3": 4.99, "volume_Å3_per_atom": 27.56, "magnetic_order": "none", "formation_energy_with_spin_orbit_eV_per_atom": -0.291, "band_gap_with_spin_orbit_eV": 0.0, "states_at_fermi_level_with_spin_orbit_per_eV_per_atom": 0.76, "dimensions_of_bonding": 3, "is_polar": false, "nearest_neighbours_Å": {"Y–Os": 2.78, "Y–Al": 3.05}, "neighbours": {"Y1": "6 Al at 3.05 Å and 6 Y at 3.51 Å [icosahedron]", "Y2": "2 Al at 3.20 Å, 1 Os at 3.43 Å and 10 Y (4 at 3.51, 4 at 3.66 and 2 at 3.67 Å)", "Y3": "1 Os at 2.78 Å, 3 Al (1 at 3.40 and 2 at 3.52 Å) and 10 Y at 3.51 to 3.67 Å", "Os": "9 Y (6 at 2.78 and 3 at 3.43 Å)", "Al": "10 Y at 3.05 to 3.52 Å and 2 Al at 3.22 Å [icosahedron]"}, "lowest_mixture_of_other_formulas": [{"formula": "Y8OsAl3", "space_group": "P6_3mc", "share_of_atoms": 0.857, "formation_energy_eV_per_atom": -0.339, "structure_is_by_analogy": true}, {"formula": "Y", "share_of_atoms": 0.143}], "energy_above_that_mixture_meV_per_atom": -3}, "structure": {"cell": {"a": 9.602, "c": 9.666}, "sites": [["Y", "2a", 0, 0, 0], ["Y", "6h", 0.5394, 0.0788, 0.25], ["Y", "12k", 0.208, 0.416, 0.06], ["Os", "2c", "1/3", "2/3", 0.25], ["Al", "6h", 0.8882, 0.7764, 0.25]], "relaxed_in": "r²SCAN", "before_relaxation": {"source": "a calculated one from the Materials Cloud three-dimensional crystals database, as copied in the data set Massive Atomic Diversity", "space_group": "P6_3/mmc", "cell": {"a": 9.426, "c": 9.565}, "sites": [["Y", "2a", 0, 0, 0], ["Y", "6h", 0.539, 0.078, 0.25], ["Y", "12k", 0.2074, 0.4148, 0.0586], ["Os", "2c", "1/3", "2/3", 0.25], ["Al", "6h", 0.8887, 0.7774, 0.25]]}}, "notes_on_the_results": {"notes": ["The relaxed crystal is itself among the listed phases, one built by analogy with a form of Y₁₀RuAl₃.", "No lower state came from starting with parallel spins."]}, "run_times": {"relaxation_and_ground_state": ["The learned potential PET-MAD, first guess at the structure, which DFT may not use (28 atoms): 15 s on 4 vCPUs (AMD EPYC).", "r²SCAN single point, 2 runs (28 atoms): 22 s (4×4×4 k-mesh, light settings) and 58 s (3×3×3 k-mesh, spin-polarised) on 4 vCPUs (AMD EPYC).", "r²SCAN single point, 3 runs (28 atoms): from 11 s (5×5×5 k-mesh) to 26 s (4×4×4 k-mesh, spin-polarised, light settings) on 16 vCPUs (AMD EPYC), summing to 60 s.", "r²SCAN relaxation (28 atoms, 4×4×4 k-mesh, 5 steps): 24 s on 16 vCPUs (Intel Xeon).", "r²SCAN single point with band energies (28 atoms, 4×4×4 k-mesh, bands at 56 k-points): 24 s on 16 vCPUs (AMD EPYC).", "r²SCAN single point with density of states (28 atoms, 3×3×3 k-mesh, 6×6×6 k-mesh for the density of states): 15 s on 16 vCPUs (AMD EPYC).", "r²SCAN+SOC single point with density of states (28 atoms, 3×3×3 k-mesh, 6×6×6 k-mesh for the density of states): 43 s on 16 vCPUs (AMD EPYC).", "Together these used 51 vCPU-minutes."]}}